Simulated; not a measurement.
{"material": "amorphous SiO₂/largely crystalline HfO₂ with an oxide layer of 75% In and 25% Sr", "family": "dipole layers between amorphous silica and largely crystalline hafnia", "design": {"dopant": "In", "codopant": "Sr", "share": 25}, "added_cations_1e14_per_cm2": {"In": 5.44, "Sr": 1.81}, "method": "Learned potentials made this structure. NEP89 quenched the two films, and PET-MAD relaxed them, and then, with every mass set to 25 u, melted the middle of the stack at 5000 K, held it at 3200 K for 4.5 ps, cooled it to 1400 K in 9 ps and then to 100 K, and relaxed it. r²SCAN at 500 eV (PAW, Γ point, dipole correction) then relaxed it for up to 12 steps, towards 0.12 eV/Å. Atoms tagged 0 stayed where the potentials put them, and those tagged 2 moved as one body. The undoped stacks' and crystalline oxides' values were calculated beforehand in the DFT code, with the same PAW files. A threshold shift is the vacuum step of a blank, which is the same stack with a layer of HfO₂, less this stack's.", "check_against_measurements": "This method missed its check: for six elements, differences between mean shifts were 0.32 V off, where 0.25 was allowed and predicting no change gives 0.44. That supports a large change's direction, and not its size. The other quantities are unchecked. No measured shift was compared for In. Measured with Sr alone, in other stacks: the most negative of five caps of unknown dose (Kirsch et al., Applied Physics Letters, 2008), whose shifts were 0.25 to 0.6 V in size (Sivasubramani et al., VLSI Symposium 2007).", "limits": "There is no silicon channel, gate metal or fixed charge, and the layer was put at the interface by hand. The potentials have no explicit long-range electrostatics. PET-MAD's energies favour large dipoles more than r²SCAN's do, so it probably exaggerates differences between layers. The slab's free faces can set its gap. The melt's height is fixed by an assumed volume for each oxide, which the added thickness mostly repeats.", "note": "This is one small glass. Its step scatters from glass to glass by 0.6 to 1.2 V, depending on the layer, so only the mean of many is a prediction. A state's shares are as the DFT code divides it among the atoms, and another division would give other shares.", "zero_of_the_shifts": "The blank only adds HfO₂ to HfO₂, which should shift nothing, yet its vacuum step lies 0.26 ± 0.05 V from that of the stack with no layer, for an unknown cause. So the zero of these shifts is unsure by about that much, and those from the blank were mostly more negative than the measured ones.", "threshold_shift_of_all_cells_V": {"mean": -0.549, "standard_error": 0.076, "cells": 127, "mean_from_the_stack_with_no_layer": -0.278}, "r2SCAN": {"vacuum_step_hafnia_less_silica_eV": -1.57, "slab_gap_eV": 2.823, "highest_filled_state_shares": {"O": 0.94, "Si": 0.04, "Hf": 0.0, "Sr": 0.02, "In": 0.0}, "lowest_empty_state_shares": {"O": 0.57, "Si": 0.02, "Hf": 0.06, "Sr": 0.0, "In": 0.34}, "threshold_shift_V": -0.206, "largest_force_left_eV_per_angstrom": 0.113, "dopants": {"In": {"effective_coordination_number": 5.07, "oxygen_bond_angstrom": 2.137, "share_of_its_oxygens_on_Si": 0.33, "share_of_its_oxygens_on_Hf": 0.88}, "Sr": {"effective_coordination_number": 4.99, "oxygen_bond_angstrom": 2.453, "share_of_its_oxygens_on_Si": 0.8, "share_of_its_oxygens_on_Hf": 0.4}}, "Si_O_Si_bridges": 41, "oxygens_on_one_Si": 14, "O_O_bonds": 0}, "structure_from_the_learned_potentials": {"cell_angstrom": [10.5, 10.5, 30.0], "elements": "O O Si O Si Si Si O O O O Si O O O O O O O Si O Si O Si O Si Si O O Si O Si O O O O O Si O O Si O Si Si O O Si O O O O Si Si O O O Si O Si O O O O O O O O Si O Si Si O O O O O Hf O O Hf Hf Hf O O Hf O O O O O Hf O O Hf Hf Hf Hf O O O O O Hf O Hf O O O Hf O O O O O O O Hf Hf Hf Hf Hf O Hf Hf O O O O O O Hf O O Hf O O O Hf O O Hf O O O Sr In In O O In Sr O O In In O O O O O O In O", "tags": "1010111001001001011010101001001001000011101110100000010011100111011000101121211111112112222112121211112112212112222211111121211111112111122111111111111111111111111", "positions_angstrom": [[3.722, 1.282, 10.294], [4.858, 1.587, 7.914], [4.949, 6.797, 9.819], [4.294, 5.002, 6.993], [7.796, 0.557, 11.176], [2.818, 0.729, 14.639], [0.337, 7.907, 16.344], [9.667, 4.363, 6.397], [8.791, 8.791, 8.54], [2.755, 9.762, 13.889], [9.619, 6.216, 8.06], [8.195, 3.984, 7.018], [4.457, 5.625, 10.838], [8.882, 0.385, 5.446], [7.023, 5.058, 6.662], [8.647, 4.308, 13.917], [2.601, 3.229, 6.181], [2.526, 1.944, 13.621], [5.174, 3.066, 11.491], [2.325, 1.642, 6.282], [10.148, 6.4, 13.028], [7.65, 1.052, 6.292], [3.455, 7.028, 13.609], [9.894, 7.629, 8.797], [6.016, 8.178, 13.383], [5.708, 5.776, 7.25], [1.197, 8.036, 6.521], [8.131, 1.763, 12.151], [0.794, 8.129, 8.118], [0.125, 5.529, 6.967], [5.658, 7.95, 10.714], [8.999, 10.402, 8.546], [2.305, 1.253, 7.885], [3.949, 8.395, 15.664], [0.942, 1.291, 5.539], [7.701, 0.554, 7.844], [5.988, 5.991, 8.837], [3.509, 1.893, 8.792], [5.105, 0.69, 12.766], [7.811, 6.961, 11.769], [4.48, 4.497, 12.006], [0.524, 9.231, 5.668], [6.734, 8.186, 11.912], [2.808, 8.2, 14.476], [0.63, 3.8, 13.343], [8.339, 3.732, 8.615], [2.2, 3.548, 13.667], [3.242, 3.494, 8.801], [4.696, 9.592, 7.358], [5.389, 7.23, 6.588], [7.774, 2.646, 6.239], [4.857, 0.524, 6.656], [4.173, 8.086, 7.265], [9.411, 4.884, 11.407], [3.883, 7.493, 8.759], [3.593, 0.827, 5.673], [9.893, 4.74, 13.005], [2.611, 4.21, 15.078], [9.368, 6.558, 11.585], [1.544, 5.079, 7.627], [6.196, 0.616, 5.758], [6.36, 1.002, 10.455], [5.344, 7.582, 18.659], [10.056, 7.383, 10.403], [0.556, 6.672, 5.9], [8.994, 0.419, 10.07], [2.966, 4.189, 12.407], [10.387, 0.167, 6.026], [2.803, 8.039, 6.405], [2.924, 4.26, 7.396], [5.01, 1.385, 11.312], [10.269, 0.291, 7.636], [5.078, 2.778, 21.287], [8.459, 1.097, 21.745], [6.077, 4.515, 22.73], [2.184, 3.097, 17.852], [1.802, 6.261, 23.707], [5.012, 6.262, 21.306], [3.744, 9.84, 18.183], [1.515, 6.24, 19.964], [6.74, 6.714, 17.513], [8.559, 4.715, 15.919], [5.464, 4.819, 13.252], [8.462, 8.07, 21.768], [9.487, 1.013, 23.485], [3.306, 1.321, 19.835], [4.855, 5.85, 16.793], [6.075, 1.015, 22.738], [8.273, 2.762, 23.832], [3.132, 8.013, 23.669], [6.965, 6.267, 22.112], [0.591, 0.983, 20.706], [9.962, 9.713, 19.278], [1.802, 9.759, 23.711], [3.975, 7.964, 21.777], [6.966, 2.764, 22.113], [1.589, 2.659, 19.932], [8.271, 6.257, 23.828], [4.924, 2.645, 17.79], [7.864, 4.901, 17.926], [1.43, 0.732, 18.368], [8.778, 1.023, 17.604], [9.489, 4.513, 23.472], [0.545, 7.962, 20.577], [6.921, 2.308, 17.849], [3.128, 1.011, 23.658], [0.051, 2.755, 22.769], [10.058, 6.221, 19.111], [6.966, 9.765, 22.116], [8.49, 4.366, 21.685], [2.534, 6.261, 21.841], [8.271, 9.759, 23.838], [0.05, 6.26, 22.772], [0.049, 9.759, 22.78], [6.075, 8.015, 22.739], [0.762, 4.508, 24.545], [4.086, 4.506, 21.841], [4.027, 1.068, 21.78], [5.538, 9.709, 14.707], [9.07, 4.556, 19.716], [7.994, 9.776, 16.645], [6.388, 0.397, 17.718], [9.488, 8.013, 23.481], [9.093, 7.919, 19.822], [3.13, 4.515, 23.657], [2.942, 7.941, 19.902], [10.072, 2.736, 19.071], [2.546, 9.787, 21.77], [8.075, 8.151, 18.026], [3.194, 4.495, 19.984], [3.328, 1.183, 17.614], [5.009, 9.752, 21.13], [0.762, 1.013, 24.554], [9.21, 0.972, 19.848], [4.26, 0.757, 15.468], [2.316, 5.923, 17.97], [1.246, 8.306, 17.656], [1.801, 2.76, 23.705], [0.761, 8.007, 24.552], [6.4, 8.563, 16.171], [1.497, 9.676, 19.821], [7.676, 6.264, 20.169], [0.621, 4.455, 20.466], [2.567, 2.746, 21.846], [6.695, 2.458, 13.894], [3.924, 4.448, 18.046], [3.419, 7.782, 17.686], [9.727, 9.038, 16.024], [10.243, 3.568, 16.258], [5.19, 6.35, 14.629], [7.478, 3.665, 10.572], [7.512, 9.841, 20.138], [1.388, 7.799, 15.095], [0.2, 1.749, 17.048], [5.666, 9.558, 19.099], [7.408, 3.082, 16.097], [10.21, 6.338, 16.3], [7.555, 9.563, 11.786], [7.19, 0.197, 14.995], [7.137, 6.104, 15.578], [7.566, 2.65, 19.778], [1.294, 4.89, 16.484], [1.862, 0.939, 15.94]]}, "structure_after_r2SCAN": {"cell_angstrom": [10.5, 10.5, 30.0], "elements": "O O Si O Si Si Si O O O O Si O O O O O O O Si O Si O Si O Si Si O O Si O Si O O O O O Si O O Si O Si Si O O Si O O O O Si Si O O O Si O Si O O O O O O O O Si O Si Si O O O O O Hf O O Hf Hf Hf O O Hf O O O O O Hf O O Hf Hf Hf Hf O O O O O Hf O Hf O O O Hf O O O O O O O Hf Hf Hf Hf Hf O Hf Hf O O O O O O Hf O O Hf O O O Hf O O Hf O O O Sr In In O O In Sr O O In In O O O O O O In O", "tags": "1010111001001001011010101001001001000011101110100000010011100111011000101121211111112112222112121211112112212112222211111121211111112111122111111111111111111111111", "positions_angstrom": [[3.636, 1.301, 10.295], [4.858, 1.587, 7.914], [4.968, 6.866, 9.807], [4.294, 5.002, 6.993], [7.721, 0.786, 11.123], [2.514, 1.099, 14.549], [-0.013, 8.35, 16.247], [9.667, 4.363, 6.397], [8.791, 8.791, 8.54], [2.336, 10.15, 13.804], [9.619, 6.216, 8.06], [8.195, 3.984, 7.018], [4.481, 5.713, 10.826], [8.882, 0.385, 5.446], [7.023, 5.058, 6.662], [8.346, 4.529, 13.85], [2.601, 3.229, 6.181], [2.413, 2.295, 13.482], [4.942, 3.178, 11.569], [2.325, 1.642, 6.282], [10.057, 6.424, 12.993], [7.65, 1.052, 6.292], [3.131, 7.447, 13.464], [9.894, 7.629, 8.797], [5.779, 8.451, 13.313], [5.708, 5.776, 7.25], [1.197, 8.036, 6.521], [8.024, 2.043, 12.042], [0.794, 8.129, 8.118], [0.125, 5.529, 6.967], [5.665, 8.06, 10.645], [8.999, 10.402, 8.546], [2.305, 1.253, 7.885], [3.633, 8.798, 15.529], [0.942, 1.291, 5.539], [7.701, 0.554, 7.844], [5.988, 5.991, 8.837], [3.509, 1.893, 8.792], [4.944, 0.785, 12.744], [7.762, 7.273, 11.887], [4.243, 4.63, 12.006], [0.524, 9.231, 5.668], [6.623, 8.438, 11.919], [2.477, 8.592, 14.362], [0.313, 3.805, 13.137], [8.339, 3.732, 8.615], [1.898, 3.842, 13.488], [3.242, 3.494, 8.801], [4.696, 9.592, 7.358], [5.389, 7.23, 6.588], [7.774, 2.646, 6.239], [4.857, 0.524, 6.656], [4.173, 8.086, 7.265], [9.071, 5.062, 11.347], [3.883, 7.493, 8.759], [3.593, 0.827, 5.673], [9.602, 4.809, 12.91], [2.204, 4.639, 14.854], [9.241, 6.714, 11.597], [1.544, 5.079, 7.627], [6.196, 0.616, 5.758], [6.25, 1.222, 10.442], [4.973, 8.058, 18.503], [10.017, 7.44, 10.408], [0.556, 6.672, 5.9], [8.926, 0.478, 10.057], [2.661, 4.495, 12.216], [10.387, 0.167, 6.026], [2.803, 8.039, 6.405], [2.924, 4.26, 7.396], [4.889, 1.509, 11.311], [10.269, 0.291, 7.636], [4.681, 3.274, 21.155], [8.059, 1.57, 21.616], [5.676, 5.007, 22.6], [1.82, 3.58, 17.726], [1.401, 6.753, 23.577], [4.62, 6.758, 21.178], [3.341, 10.313, 18.065], [1.137, 6.724, 19.824], [6.365, 7.221, 17.334], [8.195, 5.165, 15.817], [5.093, 4.975, 13.332], [8.058, 8.569, 21.646], [9.086, 1.504, 23.354], [2.918, 1.816, 19.701], [4.491, 6.284, 16.652], [5.674, 1.506, 22.607], [7.872, 3.254, 23.701], [2.73, 8.505, 23.538], [6.564, 6.759, 21.982], [0.204, 1.474, 20.575], [9.576, 10.196, 19.149], [1.401, 10.25, 23.58], [3.576, 8.456, 21.657], [6.564, 3.256, 21.982], [1.201, 3.153, 19.802], [7.87, 6.749, 23.697], [4.541, 3.101, 17.655], [7.522, 5.388, 17.797], [1.043, 1.216, 18.233], [8.417, 1.491, 17.474], [9.088, 5.005, 23.342], [0.168, 8.453, 20.465], [6.53, 2.757, 17.735], [2.726, 1.502, 23.528], [-0.351, 3.247, 22.638], [9.693, 6.709, 19.0], [6.564, 10.256, 21.985], [8.094, 4.84, 21.555], [2.141, 6.753, 21.717], [7.87, 10.25, 23.708], [-0.352, 6.752, 22.641], [-0.352, 10.25, 22.65], [5.674, 8.506, 22.609], [0.361, 5.0, 24.414], [3.69, 5.003, 21.722], [3.626, 1.563, 21.653], [5.252, 10.068, 14.572], [8.692, 5.047, 19.589], [7.69, 10.215, 16.568], [6.03, 0.846, 17.591], [9.086, 8.505, 23.35], [8.724, 8.398, 19.714], [2.728, 5.006, 23.526], [2.566, 8.415, 19.764], [9.694, 3.223, 18.935], [2.151, 10.273, 21.638], [7.764, 8.58, 17.907], [2.808, 4.996, 19.858], [2.95, 1.657, 17.492], [4.608, 10.247, 21.004], [0.361, 1.505, 24.424], [8.836, 1.459, 19.728], [3.941, 1.081, 15.379], [1.945, 6.392, 17.826], [0.877, 8.781, 17.565], [1.4, 3.252, 23.575], [0.36, 8.499, 24.422], [6.107, 8.965, 16.089], [1.112, 10.149, 19.672], [7.31, 6.741, 20.061], [0.237, 4.941, 20.348], [2.174, 3.239, 21.718], [6.539, 2.753, 13.811], [3.558, 4.921, 17.935], [3.049, 8.252, 17.547], [9.414, 9.501, 15.881], [9.906, 4.055, 16.13], [4.827, 6.684, 14.488], [7.162, 3.883, 10.39], [7.113, 10.317, 20.004], [1.097, 8.146, 15.049], [-0.167, 2.236, 16.911], [5.256, 10.04, 18.976], [7.042, 3.532, 16.007], [9.827, 6.803, 16.2], [7.394, 9.837, 11.802], [6.899, 0.568, 14.901], [6.783, 6.518, 15.417], [7.177, 3.118, 19.655], [0.957, 5.383, 16.294], [1.527, 1.44, 15.796]]}, "run_times": ["melt and quench of 2 cells with the learned potential PET-MAD, 64 runs (163 atoms): 2,027 to 4,912 s each on 4 vCPUs (AMD EPYC, Intel Xeon).", "r²SCAN relaxation, 127 runs (163 atoms): 136 to 1,043 s each on 16 vCPUs (AMD EPYC, Intel Xeon).", "HSE06 single point, 4 runs (163 atoms): 420 to 833 s each on 16 vCPUs (AMD EPYC, Intel Xeon)."]}